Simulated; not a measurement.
{"formula": "YCu4In", "space_group": "F-43m", "property": "optical response and colour of a metal", "method": {"name": "r²SCAN", "program": "dft", "known_error": "In our tests on 21 metals, its reflectance near 633 nm missed the measured one by 4 percentage points in the median, but by 19 to 28 in copper, TiN and AuAl₂, and in an earlier test by 38 in VN."}, "notes": ["The spectrum is that of independent particles, without local fields or spin–orbit coupling. The free electrons' damping isn't calculated, but taken as 0.1 eV. The transitions between bands are smeared by 0.1 eV, and their lifetimes, which would smooth peaks and dips, are left out.", "A reflectance is a flat surface's at normal incidence, and the colour is that of its mirror reflection in daylight. They and ε are means over polarisations. The film is free-standing and has that mean ε, and the sunlight is AM1.5G. The sphere is far smaller than the wavelength, and a value for a range is a mean over photon energy.", "r²SCAN puts the filled d bands of Cu too high, so any transitions from them begin too low, in a true metal by some tenths of an eV."], "caution": "Some of these results are doubtful; see the notes after them.", "values": {"unscreened_plasma_energy_of_free_electrons_eV": null, "lowest_plasmon_eV": null, "interband_onset_eV": 0.69, "reflectance_percent": {"450 nm": 61, "550 nm": 70, "633 nm": 73, "650 nm": 73}, "permittivity_at_633_nm": {"ε1": -19, "ε2": 40}, "interband_ε2": {"0.5 eV": 0.01, "0.75 eV": 2.7, "1 eV": 34, "1.25 eV": 62, "1.5 eV": 85, "2 eV": 37, "3 eV": 12, "5 eV": 7.7}, "plasmonic_quality_−ε1/ε2_at_633_nm": 0.48, "colour_CIELAB": {"L*": 87, "a*": 0, "b*": 6, "C*": 6}, "sunlight_absorbed_by_an_opaque_piece_percent": 33, "daylight_through_a_10_nm_film_percent": 14, "absorption_of_a_small_sphere_in_water_um2_per_um3": {"400 to 700 nm": 13, "700 to 1350 nm": 1.5}, "mean_interband_ε2_from_800_to_2500_nm": 38}, "structure": {"cell": {"a": 7.178}, "sites": [["Y", "4a", 0, 0, 0], ["Cu", "16e", 0.6245, 0.6245, 0.6245], ["In", "4c", 0.25, 0.25, 0.25]], "relaxed_in": "r²SCAN", "starting_structure": "a calculated one from the Materials Project"}, "ground_state": {"method": "r²SCAN", "program": "dft", "energy_above_hull_meV_per_atom": 0, "magnetic_order": "none"}, "notes_on_the_results": {"notes": ["In this method it is a semimetal, whose few free carriers depend on how the Fermi level is smeared. Their plasma energy comes out about 1.0 eV, which is too rough to count as a value, and the plasmon gets none either.", "Up to 8 eV, the mean ε₂ of the transitions between bands has a local peak of 96 at 1.4 eV. It first reaches 1 at 0.69 eV.", "The absorption of a small sphere of it in water has no strong, clear peak between 0.5 and 5 eV, but rises to 68 μm² per μm³ by 5 eV. The sphere's plasmon needs ε₁ near −3.5 and a small ε₂.", "The remaining notes are on the crystal's structure and ground state.", "The ground state's bands, in r²SCAN, touch or overlap only slightly, and that functional can close a real gap."]}, "run_times": {"this_property": ["r²SCAN single point with independent-particle optics (6 atoms, 9×9×9 k-mesh, 34 empty bands): 6.3 min on 4 vCPUs (AMD EPYC)."]}}